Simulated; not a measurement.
{"material": "amorphous Hf₀.₇Mg₀.₃O₁.₇ on monolayer WSe₂", "family": "amorphous insulators on monolayer channels", "design": {"channel": "WSe2", "host": "Hf", "guest": "Mg", "share": 0.3, "nitrogen": 0}, "what": "one periodic stack of amorphous Hf₀.₇Mg₀.₃O₁.₇ and monolayer WSe₂, with two interfaces", "formula": "Hf33Mg14W12H8O84Se24", "method": "A stack is periodic, with one perfect trigonal prismatic sheet of 12 formula units between the two faces of a film of the insulator. The film was melted and quenched alone by the learned potential PET-MAD, with every mass set to 25 u, and four hydrogens on each face, which extra anions balance (two H₂O in an oxide). Restraints kept it within 21 Å, the anions apart, and each hydrogen on an anion near its face. That potential, with D3's dispersion, laid the sheet on the film and set the stack's height. Then r²SCAN+rVV10 relaxed its atoms for up to about eight steps at Γ, and r²SCAN at one other k-point lined up the sheet and the film's middle by the potentials at their atoms. The insulator's edges are medians over 6 cells of the glass alone, which PET-MAD quenched and r²SCAN relaxed. They are from PBE0 with 1/ε∞ of exact exchange, in one snapshot of PET-MAD's zero-point and 300 K vibrations. The sheet is cut from the 2H crystal, as r²SCAN+rVV10 relaxes that. Its edges are the free sheet's in HSE06, each moved as spin–orbit coupling moves r²SCAN's. The code is our DFT code, but for the crystal, the spin–orbit shifts and the glass's ε∞, which are VASP's.", "check_against_measurements": {"summary": "This method failed its check, against 20 barriers for holes by photoemission on MoS₂ and WS₂ of one or more layers. A change of insulator was 1.31 eV off (root mean square), where 0.5 was allowed and predicting no change gives 1.28. The values were 1.0 eV off, and the worst, one each of TiO₂ and ZnO, 2.5 eV. Three changes of channel on silica were 0.95 eV off, against 0.57. Six conduction edges by internal photoemission were from 0.4 eV too low to 1.4 eV too high. These figures are from before hydrogen was tethered to the anions in the melt. The channel's gap, which the barrier for electrons subtracts, is unchecked, as are the density, the permittivity and the bonds.", "properties": {}}, "caveats": ["The barriers rest on the dipoles of the film's faces, which the potential and the assumed amount of hydrogen set, and the standard errors leave that out. The potential feels no long-range field, and nothing keeps a film unpolarised. So a stack's barriers are for the film's middle, between faces whose own can differ by 2 eV. An insulator that is grown on a sheet may meet it quite differently, and its screening of the sheet's gap isn't included.", "A stack has a gap if r²SCAN gives it over 0.3 eV at its one k-point. The others are averaged in, and the mean is unsound if they are the majority.", "By our own rule, a cell is partly crystallised if its cations' strongest Bragg peak is over half a perfect crystal's. Glassy ones have 0.15 to 0.4 of it, and some lie between.", "The hybrid's gaps of these glasses can miss those of real films by about 2 eV either way. Silica's is 9.9 eV against a measured 8.9 (Afanas'ev and Stesmans, 2000).", "The quick quench leaves defects in some films, such as molecules of water, or silicon with under four anions."], "this_stack": {"electron_barrier_ev": 1.803, "hole_barrier_ev": 2.522, "r2scan_gap_at_one_k_point_ev": 2.282}, "mean_of_all_stacks": {"electron_barrier_ev": 1.982, "hole_barrier_ev": 2.342, "percent_with_a_gap": 100.0}, "partly_crystallised": false, "strongest_bragg_peak_of_the_cations": 0.272, "closest_pair_across_without_hydrogen": {"atoms": "Se–O", "angstrom": 3.04}, "hydrogens_on_no_anion": 0, "oxygens_with_two_or_more_hydrogens": 1, "quench_ps": 14.7, "structure_from_learned_potential": {"lattice_angstrom": [[11.424, 0.0, 0.0], [-5.712, 9.894, 0.0], [0.0, 0.0, 25.429]], "sites_fractional": [["W", 0.1807, 0.6654, 0.0611], ["Se", 0.8447, 0.332, 0.9943], ["Se", 0.8452, 0.3305, 0.1252], ["W", 0.3454, 0.9987, 0.06], ["Se", 0.0139, 0.6638, 0.9967], ["Se", 0.0117, 0.6653, 0.1257], ["W", 0.1806, 0.1653, 0.0588], ["Se", 0.845, 0.8311, 0.9947], ["Se", 0.845, 0.8328, 0.1251], ["W", 0.3454, 0.4987, 0.0601], ["Se", 0.0119, 0.1651, 0.9938], ["Se", 0.0124, 0.1639, 0.1223], ["W", 0.5119, 0.8325, 0.06], ["Se", 0.1797, 0.4998, 0.9946], ["Se", 0.1781, 0.4968, 0.1259], ["W", 0.5119, 0.332, 0.0599], ["Se", 0.1785, 0.997, 0.994], ["Se", 0.1788, 0.9995, 0.1252], ["W", 0.6785, 0.6654, 0.06], ["Se", 0.3468, 0.3335, 0.994], ["Se", 0.3447, 0.3314, 0.1251], ["W", 0.8432, 0.9974, 0.059], ["Se", 0.5121, 0.6655, 0.9947], ["Se", 0.5121, 0.6658, 0.1254], ["W", 0.678, 0.1647, 0.0596], ["Se", 0.3449, 0.8314, 0.9948], ["Se", 0.3465, 0.8334, 0.126], ["W", 0.8446, 0.4972, 0.0605], ["Se", 0.5117, 0.1654, 0.9943], ["Se", 0.5121, 0.1654, 0.1254], ["W", 0.0124, 0.8326, 0.0602], ["Se", 0.6797, 0.4992, 0.9948], ["Se", 0.6783, 0.4986, 0.1254], ["W", 0.0121, 0.3327, 0.0592], ["Se", 0.6773, 0.9983, 0.9936], ["Se", 0.6791, 0.9992, 0.125], ["O", 0.6662, 0.6803, 0.8287], ["O", 0.7745, 0.3743, 0.7756], ["Mg", 0.5409, 0.7666, 0.6226], ["O", 0.5891, 0.6691, 0.5684], ["Hf", 0.606, 0.6565, 0.7546], ["O", 0.7784, 0.1536, 0.5492], ["O", 0.3014, 0.715, 0.6835], ["O", 0.1065, 0.4587, 0.6037], ["O", 0.9973, 0.1981, 0.7633], ["O", 0.1541, 0.9818, 0.3924], ["O", 0.0404, 0.0296, 0.4888], ["O", 0.6603, 0.9432, 0.408], ["O", 0.5508, 0.3735, 0.5658], ["Mg", 0.0962, 0.3169, 0.4555], ["Hf", 0.4531, 0.7838, 0.4393], ["Hf", 0.3362, 0.357, 0.7269], ["O", 0.7156, 0.4027, 0.3629], ["O", 0.1366, 0.5737, 0.7622], ["O", 0.964, 0.689, 0.792], ["O", 0.8161, 0.7765, 0.746], ["O", 0.4184, 0.8344, 0.3637], ["O", 0.2462, 0.7175, 0.4313], ["O", 0.0843, 0.7541, 0.513], ["O", 0.2206, 0.421, 0.6859], ["O", 0.0418, 0.5005, 0.3791], ["O", 0.7799, 0.5454, 0.6968], ["O", 0.1629, 0.7892, 0.3301], ["O", 0.3089, 0.4098, 0.581], ["Mg", 0.5025, 0.4885, 0.6081], ["O", 0.979, 0.2119, 0.2398], ["Hf", 0.6957, 0.7764, 0.3643], ["Mg", 0.9609, 0.523, 0.8021], ["O", 0.6111, 0.2342, 0.4903], ["Mg", 0.1322, 0.008, 0.6531], ["Hf", 0.7096, 0.0906, 0.6268], ["O", 0.3884, 0.5464, 0.7621], ["O", 0.3661, 0.7347, 0.5818], ["Mg", 0.2073, 0.184, 0.5225], ["O", 0.7358, 0.9283, 0.6098], ["Hf", 0.5594, 0.2754, 0.4156], ["O", 0.5359, 0.9226, 0.6651], ["O", 0.7754, 0.9684, 0.4942], ["Hf", 0.6296, 0.3443, 0.7264], ["O", 0.8411, 0.1913, 0.3336], ["O", 0.292, 0.1013, 0.3154], ["O", 0.9586, 0.3677, 0.8333], ["Mg", 0.3133, 0.0152, 0.7623], ["Hf", 0.9138, 0.0478, 0.5567], ["Hf", 0.1296, 0.2765, 0.626], ["Mg", 0.7913, 0.577, 0.4127], ["O", 0.0311, 0.644, 0.6615], ["O", 0.0594, 0.2453, 0.531], ["Hf", 0.9586, 0.7384, 0.7156], ["Hf", 0.1153, 0.5244, 0.6821], ["O", 0.5526, 0.8057, 0.7565], ["Hf", 0.2322, 0.1869, 0.381], ["O", 0.927, 0.181, 0.6233], ["O", 0.6631, 0.2896, 0.6488], ["O", 0.9241, 0.3863, 0.6919], ["O", 0.273, 0.3097, 0.4514], ["O", 0.6609, 0.168, 0.4017], ["Hf", 0.5739, 0.9972, 0.7504], ["O", 0.2721, 0.5787, 0.2832], ["Hf", 0.3384, 0.6959, 0.7581], ["Hf", 0.4413, 0.496, 0.4248], ["O", 0.3049, 0.0097, 0.6468], ["Mg", 0.4231, 0.0617, 0.5002], ["Hf", 0.7164, 0.4585, 0.5214], ["Hf", 0.0763, 0.0828, 0.7669], ["O", 0.8891, 0.2356, 0.4469], ["Mg", 0.3607, 0.4677, 0.3066], ["Hf", 0.3293, 0.9678, 0.3564], ["O", 0.8515, 0.4251, 0.5608], ["O", 0.9821, 0.9685, 0.8282], ["O", 0.8524, 0.4603, 0.4528], ["Mg", 0.6904, 0.7562, 0.5048], ["O", 0.5383, 0.4427, 0.7535], ["O", 0.5895, 0.7073, 0.4361], ["Hf", 0.9752, 0.8294, 0.4835], ["O", 0.1081, 0.4827, 0.498], ["O", 0.4983, 0.0602, 0.3142], ["Hf", 0.6967, 0.0956, 0.4762], ["Mg", 0.9095, 0.036, 0.4357], ["O", 0.3232, 0.0631, 0.8415], ["O", 0.893, 0.7004, 0.8973], ["Hf", 0.2714, 0.5477, 0.5493], ["Hf", 0.7715, 0.7451, 0.6174], ["O", 0.4955, 0.939, 0.4852], ["Hf", 0.0005, 0.1573, 0.3091], ["O", 0.5427, 0.5836, 0.3511], ["O", 0.4344, 0.3333, 0.3749], ["Hf", 0.4593, 0.199, 0.608], ["O", 0.8722, 0.8458, 0.5502], ["O", 0.1227, 0.9373, 0.7336], ["Mg", 0.9562, 0.3381, 0.5481], ["O", 0.5057, 0.1412, 0.7408], ["O", 0.7912, 0.6527, 0.4862], ["O", 0.9888, 0.7169, 0.4166], ["Hf", 0.0025, 0.8343, 0.3507], ["O", 0.3939, 0.0897, 0.4221], ["O", 0.3124, 0.5386, 0.3814], ["Hf", 0.6423, 0.0267, 0.3401], ["Hf", 0.8638, 0.7715, 0.8301], ["O", 0.7996, 0.6752, 0.3395], ["O", 0.4345, 0.3243, 0.6633], ["O", 0.6821, 0.8903, 0.3092], ["Hf", 0.8457, 0.4746, 0.6373], ["O", 0.7385, 0.1242, 0.7046], ["O", 0.7035, 0.0923, 0.8052], ["O", 0.5163, 0.0534, 0.5898], ["O", 0.5909, 0.4479, 0.4527], ["O", 0.5987, 0.6575, 0.6675], ["O", 0.8734, 0.8613, 0.4091], ["O", 0.982, 0.975, 0.3104], ["O", 0.3801, 0.5988, 0.4827], ["O", 0.4923, 0.4376, 0.2638], ["O", 0.3378, 0.1292, 0.5452], ["O", 0.0474, 0.176, 0.3927], ["O", 0.7759, 0.5833, 0.5926], ["O", 0.9498, 0.8451, 0.6526], ["O", 0.202, 0.279, 0.3163], ["Hf", 0.8544, 0.2437, 0.7673], ["O", 0.1628, 0.1782, 0.6895], ["O", 0.3721, 0.8813, 0.7758], ["Hf", 0.3668, 0.8804, 0.6295], ["O", 0.2669, 0.2154, 0.784], ["Hf", 0.8546, 0.3369, 0.3879], ["O", 0.1029, 0.0998, 0.5927], ["Hf", 0.2263, 0.6432, 0.3526], ["Hf", 0.059, 0.6123, 0.4622], ["Mg", 0.6295, 0.4884, 0.3178], ["H", 0.4805, 0.4072, 0.228], ["H", 0.9963, 0.2141, 0.2028], ["H", 0.3582, 0.1634, 0.2909], ["H", 0.2547, 0.5932, 0.2475], ["H", 0.0371, 0.3631, 0.8431], ["H", 0.4011, 0.0788, 0.8609], ["H", 0.9816, 0.7357, 0.9121], ["H", 0.324, 0.1495, 0.8383]]}, "structure_after_r2scan": {"lattice_angstrom": [[11.424, 0.0, 0.0], [-5.712, 9.894, 0.0], [0.0, 0.0, 25.429]], "sites_fractional": [["W", 0.2696, 0.7066, 0.063], ["Se", 0.9352, 0.3728, 0.9972], ["Se", 0.936, 0.3729, 0.1288], ["W", 0.4356, 0.0392, 0.0631], ["Se", 0.1019, 0.7063, 0.9977], ["Se", 0.1024, 0.7064, 0.1286], ["W", 0.2702, 0.206, 0.0624], ["Se", 0.9351, 0.8737, 0.9977], ["Se", 0.9357, 0.8733, 0.1291], ["W", 0.4362, 0.5401, 0.0628], ["Se", 0.1022, 0.206, 0.9972], ["Se", 0.1044, 0.207, 0.1273], ["W", 0.6029, 0.8732, 0.063], ["Se", 0.2696, 0.5402, 0.9971], ["Se", 0.2693, 0.5399, 0.1286], ["W", 0.603, 0.3729, 0.0634], ["Se", 0.2692, 0.039, 0.9971], ["Se", 0.2693, 0.0398, 0.1288], ["W", 0.7694, 0.706, 0.0632], ["Se", 0.4372, 0.3735, 0.9972], ["Se", 0.4356, 0.3728, 0.1282], ["W", 0.935, 0.0394, 0.0633], ["Se", 0.6034, 0.7066, 0.9972], ["Se", 0.6025, 0.7063, 0.1288], ["W", 0.7694, 0.2058, 0.0632], ["Se", 0.4363, 0.8731, 0.9973], ["Se", 0.436, 0.8728, 0.1288], ["W", 0.9348, 0.5389, 0.0631], ["Se", 0.6027, 0.2063, 0.9976], ["Se", 0.6026, 0.2056, 0.129], ["W", 0.1022, 0.8737, 0.0631], ["Se", 0.768, 0.5387, 0.9976], ["Se", 0.7692, 0.5395, 0.1293], ["W", 0.1026, 0.3739, 0.0627], ["Se", 0.7693, 0.0396, 0.9972], ["Se", 0.7687, 0.0392, 0.1292], ["O", 0.6454, 0.67, 0.8293], ["O", 0.7513, 0.3651, 0.7746], ["Mg", 0.516, 0.755, 0.6227], ["O", 0.5624, 0.6574, 0.5679], ["Hf", 0.5837, 0.6476, 0.7556], ["O", 0.7534, 0.1423, 0.5483], ["O", 0.2805, 0.7055, 0.6828], ["O", 0.0822, 0.4479, 0.6028], ["O", 0.9745, 0.189, 0.7624], ["O", 0.1269, 0.9665, 0.3931], ["O", 0.0148, 0.0177, 0.4879], ["O", 0.6367, 0.933, 0.4066], ["O", 0.5251, 0.3608, 0.5648], ["Mg", 0.0707, 0.3052, 0.4547], ["Hf", 0.4274, 0.7722, 0.4388], ["Hf", 0.3133, 0.3489, 0.7271], ["O", 0.6903, 0.3916, 0.3613], ["O", 0.1144, 0.5645, 0.7611], ["O", 0.9416, 0.6791, 0.7917], ["O", 0.7939, 0.7669, 0.7465], ["O", 0.3942, 0.8212, 0.3629], ["O", 0.2211, 0.7049, 0.4298], ["O", 0.0585, 0.7412, 0.5116], ["O", 0.1978, 0.4116, 0.6851], ["O", 0.0172, 0.4883, 0.3779], ["O", 0.757, 0.5363, 0.6957], ["O", 0.1374, 0.7759, 0.3294], ["O", 0.2836, 0.3983, 0.58], ["Mg", 0.4776, 0.4764, 0.6071], ["O", 0.9627, 0.1997, 0.2365], ["Hf", 0.6715, 0.7662, 0.3635], ["Mg", 0.939, 0.5132, 0.8011], ["O", 0.5864, 0.2237, 0.4888], ["Mg", 0.1077, 0.9971, 0.6527], ["Hf", 0.6861, 0.08, 0.626], ["O", 0.3659, 0.5375, 0.7621], ["O", 0.3396, 0.7232, 0.5805], ["Mg", 0.1821, 0.1719, 0.522], ["O", 0.7121, 0.9175, 0.6093], ["Hf", 0.5331, 0.2638, 0.4136], ["O", 0.5126, 0.9124, 0.664], ["O", 0.7493, 0.9567, 0.4933], ["Hf", 0.6069, 0.3364, 0.7255], ["O", 0.8161, 0.1806, 0.3314], ["O", 0.2636, 0.0843, 0.3155], ["O", 0.9373, 0.3586, 0.8322], ["Mg", 0.2907, 0.0057, 0.7599], ["Hf", 0.8881, 0.0363, 0.5561], ["Hf", 0.1046, 0.2654, 0.6255], ["Mg", 0.7648, 0.5643, 0.4117], ["O", 0.0086, 0.635, 0.6606], ["O", 0.0336, 0.2338, 0.5301], ["Hf", 0.9353, 0.7286, 0.7153], ["Hf", 0.0931, 0.5154, 0.6814], ["O", 0.5303, 0.7967, 0.7559], ["Hf", 0.2048, 0.1722, 0.3804], ["O", 0.9023, 0.1714, 0.6225], ["O", 0.6408, 0.2816, 0.6479], ["O", 0.9017, 0.3779, 0.6912], ["O", 0.2466, 0.297, 0.4506], ["O", 0.6361, 0.1572, 0.4006], ["Hf", 0.5517, 0.988, 0.7492], ["O", 0.2485, 0.5669, 0.2815], ["Hf", 0.3163, 0.6877, 0.7578], ["Hf", 0.4158, 0.4841, 0.4239], ["O", 0.2815, 0.9987, 0.6474], ["Mg", 0.3999, 0.0535, 0.4999], ["Hf", 0.6906, 0.4463, 0.5204], ["Hf", 0.0536, 0.0738, 0.7661], ["O", 0.8638, 0.2243, 0.4455], ["Mg", 0.3352, 0.4539, 0.3057], ["Hf", 0.3032, 0.9534, 0.357], ["O", 0.8272, 0.4149, 0.5595], ["O", 0.9602, 0.9593, 0.8271], ["O", 0.8263, 0.4475, 0.4512], ["Mg", 0.6644, 0.7449, 0.5042], ["O", 0.5156, 0.4343, 0.753], ["O", 0.5637, 0.6964, 0.4352], ["Hf", 0.9493, 0.8172, 0.4824], ["O", 0.0829, 0.4723, 0.4972], ["O", 0.4718, 0.0487, 0.3149], ["Hf", 0.6723, 0.0851, 0.4752], ["Mg", 0.8834, 0.0233, 0.4349], ["O", 0.3037, 0.0533, 0.8393], ["O", 0.888, 0.7036, 0.898], ["Hf", 0.2461, 0.5362, 0.5486], ["Hf", 0.7467, 0.7336, 0.6169], ["O", 0.4704, 0.9289, 0.4836], ["Hf", 0.9739, 0.1437, 0.3081], ["O", 0.5195, 0.5722, 0.3507], ["O", 0.4061, 0.3196, 0.3739], ["Hf", 0.436, 0.1885, 0.6083], ["O", 0.8461, 0.8335, 0.5492], ["O", 0.0985, 0.9272, 0.7327], ["Mg", 0.9311, 0.3273, 0.5471], ["O", 0.4833, 0.1326, 0.7388], ["O", 0.7651, 0.6404, 0.4854], ["O", 0.9615, 0.7033, 0.4153], ["Hf", 0.9785, 0.8216, 0.3493], ["O", 0.3677, 0.0784, 0.4218], ["O", 0.2867, 0.5247, 0.3797], ["Hf", 0.6174, 0.0154, 0.339], ["Hf", 0.844, 0.7626, 0.8305], ["O", 0.7759, 0.6654, 0.338], ["O", 0.4115, 0.314, 0.6633], ["O", 0.6609, 0.8819, 0.3081], ["Hf", 0.8235, 0.4664, 0.6359], ["O", 0.7158, 0.1154, 0.7035], ["O", 0.6806, 0.0837, 0.8038], ["O", 0.4923, 0.0433, 0.5892], ["O", 0.5653, 0.4362, 0.4511], ["O", 0.5761, 0.6482, 0.6678], ["O", 0.8473, 0.8484, 0.4086], ["O", 0.9586, 0.9633, 0.3098], ["O", 0.3538, 0.5856, 0.4815], ["O", 0.4696, 0.4289, 0.2631], ["O", 0.3125, 0.1174, 0.5458], ["O", 0.0211, 0.1631, 0.3916], ["O", 0.7488, 0.5706, 0.5917], ["O", 0.9241, 0.8341, 0.6524], ["O", 0.1753, 0.2645, 0.315], ["Hf", 0.8313, 0.2346, 0.7657], ["O", 0.1389, 0.1679, 0.6889], ["O", 0.3502, 0.8731, 0.7749], ["Hf", 0.3431, 0.8699, 0.6285], ["O", 0.2431, 0.2071, 0.7838], ["Hf", 0.8292, 0.3256, 0.3864], ["O", 0.0767, 0.0882, 0.5923], ["Hf", 0.2017, 0.6297, 0.351], ["Hf", 0.033, 0.5999, 0.4605], ["Mg", 0.6092, 0.4817, 0.3157], ["H", 0.4595, 0.3968, 0.2276], ["H", 0.0268, 0.2302, 0.2082], ["H", 0.3288, 0.1449, 0.2903], ["H", 0.2381, 0.5863, 0.2455], ["H", 0.0159, 0.3536, 0.8418], ["H", 0.3829, 0.0648, 0.8573], ["H", 0.9771, 0.7243, 0.9085], ["H", 0.3061, 0.1399, 0.8389]]}, "definitions": "The barrier for holes is the channel's valence edge less the insulator's, and that for electrons is the insulator's conduction edge less the channel's. By our own rule, the glass's valence edge passes over one filled level for every 20 anions, which in oxides usually puts it 0.2 to 0.7 eV under the highest, and with nitrogen can put it further. Its conduction edge passes over up to as many empty levels that are spread over fewer than ten atoms.", "run_times": ["r²SCAN and HSE06 on the channel in our DFT code, 2 runs (3 to 12 atoms): 24 to 45 s each on 16 vCPUs (AMD EPYC, Intel Xeon).", "melt, quench and vibrations of the glass with PET-MAD, 6 runs (108 atoms): 838 to 2,374 s each on 4 vCPUs (AMD EPYC, Intel Xeon).", "r²SCAN relaxation of the glass in our DFT code, 6 runs (108 atoms): 96 to 877 s each on 16 vCPUs (AMD EPYC).", "levels of the glass in our DFT code, once with HSE06 and twice with dielectric-dependent PBE0, 6 runs (108 atoms): 447 to 866 s each on 16 vCPUs (AMD EPYC).", "melt and quench of the film with PET-MAD, 16 runs (139 atoms): 1,595 to 2,445 s each on 4 vCPUs (AMD EPYC).", "relaxation of the sheet on the film with PET-MAD and D3, 16 runs (175 atoms): 423 to 785 s each on 4 vCPUs (AMD EPYC).", "r²SCAN+rVV10 relaxation of the stack in our DFT code, 16 runs (175 atoms): 116 to 274 s each on 16 vCPUs (AMD EPYC, Intel Xeon)."]}